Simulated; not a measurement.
{"title": "F• breaking the Si–Ge dimer bond of (*GeF)(*Si)₂SiF, from the Si side, on Si₀.₅Ge₀.₅(100)-(2×1), with one F on each dimer atom, at site 6", "sort": "a radical's attack on a dimer bond", "process": "chemical etching, by neutral molecules or atoms in a vacuum, with no ions, light or solvent", "equation": "(*GeF)(*Si)₂SiF + F(g) → (*Si)₂SiF₂ + *GeF•", "notation": "A star marks an atom that is bound to the rest of the solid, a dot a dangling bond, and (g) one molecule or atom in the gas.", "surface": "Si₀.₅Ge₀.₅(100)-(2×1), with one F on each dimer atom. It was made from the H-ended face, with F in place of each H.", "molecules": ["F, fluorine atom"], "series": [{"series": "A radical breaks one of a surface atom's bonds (the surface: Si₀.₅Ge₀.₅(100)-(2×1), with one F on each dimer atom; the site: 6; the bond: to *GeF (a dimer bond); the atom's end groups: F; the atom's bonds to the solid: 3; the atom that the radical attacks: the reacting one)", "what_changes": "the etchant", "here": "F"}, {"series": "A radical breaks one of a surface atom's bonds (the etchant: F; the surface: Si₀.₅Ge₀.₅(100)-(2×1), with one F on each dimer atom; the site: 6; the atom's end groups: F; the atom's bonds to the solid: 3; the atom that the radical attacks: the reacting one; the kind of bond: one to the solid)", "what_changes": "the bond", "here": "to *GeF (a dimer bond)"}, {"series": "A radical breaks one of a surface atom's bonds (the etchant: F; the atom's end groups: F; the atom's bonds to the solid: 3; the atom that the radical attacks: the reacting one; the kind of bond: one to the solid)", "what_changes": "the surface and its site, and where an atom has unlike bonds the one that breaks", "here": "Si₀.₅Ge₀.₅(100)-(2×1), with one F on each dimer atom; site 6; (*GeF)(*Si)₂SiF; bond to *GeF (a dimer bond)"}, {"series": "A radical breaks one of a surface atom's bonds (the etchant: F; the surface: Si₀.₅Ge₀.₅(100)-(2×1), with one F on each dimer atom; the site: 6; the atom's end groups at first: F; the atom that the radical attacks: the reacting one; the kind of bond: one to the solid; the earlier steps' gas: F₂)", "what_changes": "the number of earlier steps on that atom, and where an atom has unlike bonds the one that breaks", "here": "0, (*GeF)(*Si)₂SiF, bond to *GeF (a dimer bond)"}, {"series": "A radical breaks one of a surface atom's bonds (the etchant: X; the surface: Si₀.₅Ge₀.₅(100)-(2×1), with one X on each dimer atom; the site: atom 55, (*GeX)(*Si)₂SiX; the bond: to *GeX (a dimer bond); the atom's end groups: X; the atom's bonds to the solid: 3; the atom that the radical attacks: the reacting one)", "what_changes": "the halogen X", "here": "F"}], "method": {"slab": "The slab was cut from the bulk crystal, with 7 atomic layers and an H-capped back. The lowest 2 layers and their H are held. For this record DFT relaxed all but the 32 held atoms of the slab's 80 (Ge₂₈Si₂₈H₁₆F₈), in a periodic cell of 11.07 by 11.07 Å at 90° (1.22 nm²) that is 25 Å high.", "dft": "Plane-wave PAW DFT, with a cutoff of 570 eV (around which the plane waves fade out), a 2×2 mesh of k-points shifted from Γ by 0.5 and 0.5 of a step, Gaussian smearing of 0.01 eV and a dipole correction. Each gas is one molecule in a box, at the same cutoff. Structures were converged on r²SCAN+rVV10's own forces, to 0.03 eV/Å unless a doubt says otherwise, by our optimiser, in which a learned potential only chooses the next point. Each energy is then a single point with a search for lower electronic states, magnetic ones included. The values in HSE06-D3(BJ), rev-vdW-DF2 and RPBE are such single points on r²SCAN+rVV10's structures, and not those methods' own minima or saddles. RPBE has no dispersion term, so can put a state that dispersion binds, as it does a large adsorbed molecule, far too high.", "search": "Paths were searched with the potential PET-MAD (PET-MAD-S 1.6, learned from r²SCAN without spin), with D3(BJ) added. From 1 choice of reacting atoms it relaxed 95 poses with the bonds half made, tried to climb from 3 of them to saddles, and drove the bonds from 10 other starts, and found 12 paths, repeats included. The lowest paths, if any, were then tried in DFT. A lower path, or another reaction altogether, may exist. Any barrier between the gas and the path's start wasn't searched for in DFT. Beside those counts, a second search from 22 new starts, with another learned potential, offered DFT one further path. Paths that begin after some other reaction were refused. The lowest product was also sought by a second search, from new starts. Products with no other broken bond were also sought from every side of the bond. The searches for paths gave DFT none of this step. In a further try DFT led the etchant to the bond along 5 open lines, which PET-MAD had helped to choose. On a line, one of the etchant's atoms was held near points 0.2 Å apart while the rest relaxed roughly, and was then let go. Saddles were sought freely from the humps of any line that ended as asked. Of 5 starts, 5 gave the step's new bonds with no other change, and none took the etchant to another atom or bond. The path that is given came from that try.", "clusters": "A value “on a cluster” is the slab's in HSE06-D3(BJ), plus the named method's less HSE06-D3(BJ)'s on H12F3Ge3Si6, which is cut from each structure around the reacting atoms, with H on its 12 cut bonds. A gas is its own cluster. Those runs are the DFT code's, all-electron and scalar-relativistic, with the functionals in x2c-TZVPPall with added diffuse functions, and with no counterpoise correction. Whatever the cluster leaves out, such as most of a molecule's binding by dispersion, stays the hybrid's. As a test of the cut, the change from r²SCAN+rVV10 to HSE06-D3(BJ) in the reaction energy differs by 0.09 eV between cluster and slab, or 2% of that value.", "zero_point_terms": "They are harmonic, from the vibrations of 11 atoms at and around the reacting bonds, with all the others held.", "warnings": "The optimiser's points go through the program's interface for dynamics, which can warn of a trajectory's energy whenever the search jumps to an unrelated structure. A real change of electronic state at a given structure shows against its single point, and is then listed as a doubt."}, "known_errors": ["For five abstractions of H from silanes and germane by H or Br atoms in the gas, whose measured activation energies are 0.03 to 0.22 eV, r²SCAN+rVV10 and HSE06-D3(BJ) gave no barrier, and CCSD(T) on r²SCAN+rVV10's paths was 67% too low, so all missed our mark. The highest step of one atom's removal didn't predict the measured activation energies of eight whole etches of Si and SiO₂, and missed our mark. Three of those, all by halogens or their atoms, had a stage for which no path to a stable product was found, and the other five were off by 0.8 eV on average (about 80%).", "In a random 44 steps with a whole barrier, a harder search from another seed moved that by a mean 0.04 eV (3%), and lowered no highest saddle by over 0.05 eV, but in two it found only a barrier 0.3 or 0.5 eV (5 or 48%) higher. Of eight with a partial or stray path, it lowered one by 1.05 eV (75% of those barriers' mean). Of 11 with no barrier, it gave a saddle in one. ", "Energies are electronic ones, extrapolated to no smearing, with no zero-point, thermal or entropy terms and no spin–orbit coupling. They hold for this slab and coverage, and the slab's size wasn't varied for this case."], "doubts": ["Semilocal DFT spreads an unpaired electron too widely, which usually lowers a radical's barriers, and can remove them.", "The alloy is one random arrangement, with each layer half Ge and every dimer Si–Ge, whereas Ge gathers at a real face."], "reacting_bonds": {"mechanism_searched": "The radical binds to the reacting Si atom, and the bond parts. An attack on the bond's other atom is another step.", "site_and_mechanism": "directly", "bonds_to_form": ["Si55–F81"], "bonds_to_break": ["Si55–Ge54"]}, "outcome": "No barrier was found along this path. DFT followed it to the reacted state. It starts 0.14 eV below the reactants apart, with the gas's nearest atom 3.2 Å from one of the surface's. The etchant was led in along one line, and was let go 2.1 Å from the atom at which it was aimed. From any point to a later one the energy rose by no more than 0.01 eV. On that line the radical first bound to the bond's other atom, and was led on from there. Along another line, on which it was led straight to its own atom, the bond also parted with no barrier. A free etchant may well be drawn to another atom first.", "values": [{"quantity": "barrier from the path's start to its end", "definition": "No saddle was found, in r²SCAN+rVV10. The other methods didn't test that.", "eV": {"r²SCAN+rVV10": 0.0}}, {"quantity": "reaction energy", "definition": "The energy of the path's end less that of the reactants apart. It's negative where the step releases energy. The product is the minimum in which this path ends, and may not be the lowest.", "eV": {"r²SCAN+rVV10": -4.54, "HSE06-D3(BJ)": -4.25, "rev-vdW-DF2": -4.67, "RPBE": -3.98, "ωB97M-V on a cluster": -4.46}, "agreement": "The slab's 3 methods with dispersion agree on the sign, and span 0.42 eV, or 9% of r²SCAN+rVV10's value. RPBE, without dispersion, has the same sign as r²SCAN+rVV10.", "zero_point_term_to_add_eV": {"r²SCAN+rVV10": 0.06}}], "notes": ["A separate search over sites and conformers found no product of this equation alone that lies more than 0.05 eV below this path's."], "states": {"about": "All of these are r²SCAN+rVV10's, unless a key names another method. An atom's number is its place in the cell, and a bonded neighbour is any atom within about 1.3 times the sum of the covalent radii, which at a saddle can be a mere contact. Energies count from the surface before the step, with any arriving gas far away. Bader's charges are left out where their basins were doubtful, and on a slab with covalent bonds between like atoms, where their signs can mislead. Löwdin's are on another scale, and are too positive by the electrons that their orbitals miss, as their mean shows. Atoms' moments are Hirshfeld's. A slab's gap and edges are those of the whole thin slab at its k-points, surface states and underside included, so they aren't the material's own. Those points omit Γ, so they can overstate even the slab's gap, and serve only to compare states. The dipole is the whole cell's, and is positive where its positive end is on top.", "in_order": [{"state": "the surface before the step", "is": "a minimum", "lengths_Å": {"Si55–Ge54": 2.47}, "bonded_neighbours_Å": {"Ge54": "F78 1.74, Si43 2.40, Si55 2.47, Ge46 2.44", "Si55": "F79 1.59, Si47 2.35, Si48 2.36, Ge54 2.47"}, "loewdin_charges_e": {"Ge54": 0.55, "Si55": 0.73, "mean of all atoms": 0.04}, "gap_eV": {"r²SCAN+rVV10": 1.4, "HSE06-D3(BJ)": 1.82}, "band_edges_from_the_vacuum_eV": {"r²SCAN+rVV10": {"highest_filled": -7.02, "lowest_empty": -5.61}, "HSE06-D3(BJ)": {"highest_filled": -7.36, "lowest_empty": -5.54}}, "dipole_e_Å": -1.38}, {"state": "the arriving gas", "is": "an atom of F", "bonded_neighbours_Å": {"F81": "none"}, "loewdin_charges_e": {"F81": 0.0, "mean of all atoms": 0.0}, "moments_muB": {"molecule": 1.0, "F81": 1.0}}, {"state": "the path's start", "is": "no minimum, but the outer end of the line along which the etchant was led", "energy_eV": -0.14, "lengths_Å": {"Si55–F81": 4.27, "Si55–Ge54": 2.48}}, {"state": "the path's end", "is": "a minimum", "energy_eV": -4.54, "lengths_Å": {"Si55–F81": 1.6, "Si55–Ge54": 4.06}, "bonded_neighbours_Å": {"Ge54": "F78 1.79, Si43 2.43, Ge46 2.46", "Si55": "F79 1.59, F81 1.60, Si47 2.34, Si48 2.35", "F81": "Si55 1.60"}, "loewdin_charges_e": {"Ge54": 0.57, "Si55": 1.26, "F81": -0.46, "mean of all atoms": 0.04}, "moments_muB": {"cell": 1.0, "Ge54": 0.52}, "gap_eV": {"r²SCAN+rVV10": 0.93, "HSE06-D3(BJ)": 1.35}, "dipole_e_Å": -1.2}]}, "structures": {"about": "Positions in Å of the reacting groups and the atoms that hold them, with the vacuum along +z. The minima and saddles are r²SCAN+rVV10's. The slab is periodic in its plane, so two bonded atoms may be printed a cell apart.", "the path's start": "Si43 4.11 9.76 13.83; Ge46 1.30 6.95 13.96; Si47 -1.30 9.64 13.92; Si48 1.43 12.37 13.81; Ge54 2.25 8.90 15.10; Si55 0.48 10.62 15.08; F78 2.78 8.50 16.70; F79 0.10 11.11 16.55; F81 0.27 9.11 19.06", "the path's end": "Si43 4.14 9.76 13.82; Ge46 1.30 6.93 13.93; Si47 -1.35 9.64 13.90; Si48 1.42 12.42 13.79; Ge54 2.88 8.26 15.26; Si55 -0.01 11.12 15.12; F78 4.15 7.01 15.44; F79 -0.96 12.10 15.93; F81 0.87 10.31 16.19"}, "run_times": ["r²SCAN+rVV10 relaxation, with the learned potential PET-MAD choosing the steps, 7 runs (80 to 81 atoms): 42 to 4,420 s each on 16 vCPUs (AMD EPYC, Intel Xeon).", "r²SCAN+rVV10 single point, with a search for lower electronic states, 14 runs (80 to 81 atoms): 64 to 1,928 s each on 16 vCPUs (AMD EPYC, AMD EPYC 9755, Intel Xeon, Intel Xeon 6975P-C).", "search for the step's paths with the learned potential PET-MAD and D3(BJ), 2 runs (81 atoms): 869 to 2,020 s each on 16 vCPUs (Intel Xeon).", "starts for a second search with the learned potential PET-MAD and D3(BJ), 2 runs (81 atoms): 97 to 142 s each on 8 vCPUs (AMD EPYC).", "searches for saddles and their ends with a learned potential, and not DFT, 2 runs (81 atoms): 9 to 59 s each on one shared H100.", "single points on a second search's paths with the learned potential PET-MAD and D3(BJ), 2 runs (81 atoms): 32 to 47 s each on 4 vCPUs (AMD EPYC, Intel Xeon).", "r²SCAN+rVV10 relaxation of a molecule in the DFT code, with the learned potential PET-MAD choosing the steps (1 atoms): 19 s on 8 vCPUs (AMD EPYC).", "r²SCAN+rVV10 single point of a molecule in the DFT code, with a search for lower electronic states (1 atoms): 22 s on 8 vCPUs (AMD EPYC).", "r²SCAN+rVV10 search for saddles and their ends in the DFT code, with the learned potential PET-MAD choosing the steps, 2 runs (81 atoms): 5,389 to 5,884 s each on 16 vCPUs (AMD EPYC).", "search for the lowest product with the learned potential PET-MAD and D3(BJ) (81 atoms): 129 s on 16 vCPUs (AMD EPYC).", "rev-vdW-DF2 single point of a molecule in the DFT code, with a search for lower electronic states (1 atoms): 17 s on 8 vCPUs (AMD EPYC).", "RPBE single point of a molecule in the DFT code, with a search for lower electronic states (1 atoms): 8 s on 8 vCPUs (AMD EPYC).", "HSE06-D3(BJ) single point of a molecule in the DFT code, with a search for lower electronic states (1 atoms): 10 s on 8 vCPUs (AMD EPYC).", "rev-vdW-DF2 single point, with a search for lower electronic states, 3 runs (80 to 81 atoms): 61 to 253 s each on 16 vCPUs (AMD EPYC, AMD EPYC 9755, Intel Xeon).", "RPBE single point, with a search for lower electronic states, 3 runs (80 to 81 atoms): 67 to 140 s each on 16 vCPUs (AMD EPYC, Intel Xeon 6975P-C).", "HSE06-D3(BJ) single point, with a search for lower electronic states (80 atoms): 24 s on one H200.", "HSE06-D3(BJ) single point, with a search for lower electronic states, 2 runs (81 atoms): 25 to 33 s each on one H100.", "r²SCAN+rVV10 force constants by finite differences in the DFT code, 9 runs (80 to 81 atoms): 908 to 3,308 s each on 16 vCPUs (AMD EPYC 9755, Intel Xeon 6975P-C).", "r²SCAN+rVV10 force constants by finite differences in the DFT code (1 atoms): 24 s on 8 vCPUs (AMD EPYC).", "rev-vdW-DF2 single points on 5 structures in the DFT code, with a search for lower electronic states (81 atoms): 1,310 s on 16 vCPUs (AMD EPYC).", "RPBE single points on 5 structures in the DFT code, with a search for lower electronic states (81 atoms): 850 s on 16 vCPUs (Intel Xeon 6975P-C).", "HSE06-D3(BJ) single points on 5 structures in the DFT code, with a search for lower electronic states (81 atoms): 118 s on one H100.", "search for open lines to the bond with the learned potential PET-MAD and D3(BJ) (81 atoms): 613 s on 16 vCPUs (AMD EPYC).", "r²SCAN+rVV10 search for a direct attack in the DFT code, with the learned potential PET-MAD choosing the steps, 5 runs (81 atoms): 3,009 to 7,137 s each on 16 vCPUs (AMD EPYC, Intel Xeon).", "first guesses at the step's saddles with the learned potential PET-MAD and D3(BJ) (81 atoms): 191 s on 16 vCPUs (Intel Xeon).", "relaxations with a learned potential, and not DFT (81 atoms): 29 s on one shared H100.", "checks of the proposed structures with the learned potential PET-MAD and D3(BJ) (81 atoms): 41 s on 8 vCPUs (AMD EPYC).", "search for an intact product with the learned potential PET-MAD and D3(BJ) (81 atoms): 159 s on 16 vCPUs (Intel Xeon).", "single points of a molecule or a capped cluster in HSE06-D3(BJ), ωB97M-V, r²SCAN+rVV10, in a triple-zeta basis, in the DFT code, 3 runs (1 to 24 atoms): 3 to 230 s each on 8 vCPUs (AMD EPYC, Intel Xeon)."]}